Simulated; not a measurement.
{"formula": "Tl3TeCl7", "space_group": "Cm", "property": "refractive index and optical absorption", "method": {"name": "r²SCAN+rVV10 by independent particles, moved to HSE06's gap, without excitons, local fields, phonons or spin–orbit coupling", "program": "dft", "known_error": "In our tests on 54 crystals with direct gaps over 1.2 eV, it missed the refractive index measured below the gap by 3% on average, while Abbe numbers were about a quarter too high, and absorption near the edge was often only half the measured."}, "notes": ["Local fields would lower the index and the absorption most for light polarised perpendicular to its layers. In our tests on four layered semiconductors, that index less the one within the layers was 0.2 to 0.6 too high, so a large birefringence may be half the real one, and a small one many times too small or of the wrong sign. If p, d or f levels of Tl and Te form a band edge, spin–orbit coupling mixes them, which can brighten a weak or forbidden transition, though not one that parity forbids, and can shrink the spread between polarisations.", "The onsets share the error of HSE06's gap. In our tests on 150 semiconductors to which it gave 1 to 4 eV, HSE06 missed the measured gap by 0.3 eV on average, and was up to about 1 eV too narrow in ionic ones.", "In our tests on five halides of Tl or Pb, HSE06's gap with the coupling was 0.4 to 1.0 eV narrower than the measured one.", "The remaining notes are on the crystal's structure and ground state.", "Without spin–orbit coupling, the gap in r²SCAN+rVV10 of a halide of Tl or Pb is typically about 10% too narrow.", "With spin–orbit coupling a gap in r²SCAN+rVV10 is usually too narrow, so it needn't be nearer the real one than the gap without."], "caution": "Some of these results are doubtful; see the notes after them.", "values": {"refractive_index_at_long_wavelengths": 2.13, "electronic_permittivity": 4.52, "refractive_index_at_589_nm": 2.27, "refractive_index_at_589_nm_by_polarisation": {"nearly perpendicular to the ab plane": 2.2, "along b": 2.26, "at 3° from a": 2.34}, "birefringence_at_long_wavelengths": 0.086, "birefringence_at_589_nm": 0.138, "abbe_number": 9.0, "onset_of_direct_absorption_at_1_per_μm_eV": 3.09, "onset_above_band_gap_eV": 0.13, "onset_of_direct_absorption_at_10_per_μm_eV": 3.19, "direct_absorption_at_589_nm_per_μm": 0, "efficiency_of_an_ideal_solar_cell_0.5_μm_thick_by_direct_absorption_percent": 3.5}, "structure": {"cell": {"a": 11.014, "b": 9.215, "c": 8.386, "beta": 123.94}, "sites": [["Tl", "2a", 0, 0, 0], ["Tl", "4b", 0.0078, 0.2908, 0.5497], ["Te", "2a", 0.5037, 0, 0.0417], ["Cl", "2a", 0.326, 0, 0.1433], ["Cl", "2a", 0.6898, 0, 0.949], ["Cl", "2a", 0.9891, 0, 0.6416], ["Cl", "4b", 0.1475, 0.297, 0.2825], ["Cl", "4b", 0.3512, 0.1929, 0.7832]], "relaxed_in": "r²SCAN+rVV10", "starting_structure": "a calculated one from the Alexandria database"}, "ground_state": {"method": "r²SCAN+rVV10", "program": "dft", "energy_above_hull_meV_per_atom": 65, "magnetic_order": "none"}, "notes_on_the_results": {"notes": ["Every transition is moved up by 0.49 eV, which makes the least direct gap 2.97 eV, as in HSE06. That is also its band gap.", "The transition across r²SCAN+rVV10's least direct gap, at Γ, is forbidden or nearly so: its Kane energy 2|p|²/m is under 0.01 eV. The first transition at that point whose mean Kane energy is 1 eV or more lies 0.15 eV higher.", "Some polarisation reaches 1 per μm at 3.08 eV, and at 3.21 eV all of them do, a spread of 0.14 eV. The first polarisation lies at 23° from a and the last along b, 90° apart.", "Up to 10 eV, the mean ε₂, smoothed by 0.1 eV, has peaks of 5.0 at 3.9 eV and 6.2 at 6.1 eV.", "Sunlight (AM1.5G) offers 2.1 mA/cm² above the band gap of 2.97 eV, of which a film 500 nm thick on a mirror, with no reflection at its front, absorbs 1.4. With only the radiative loss of a perfect absorber with that gap, a film's efficiency would be 3.5%.", "Spin–orbit coupling, which is left out, narrows the least direct gap by 0.12 eV, and may move the onsets by as much.", "The remaining notes are on the crystal's structure and ground state.", "The crystal's relaxation moved far from the starting structure."]}, "run_times": {"this_property": ["HSE06 single point with band energies (11 atoms, 36 k-points, bands at 6 k-points): 48 s on 16 vCPUs (Intel Xeon).", "r²SCAN+rVV10 single point with independent-particle optics (11 atoms, 48 k-points, 114 bands, k·p interpolation between the k-points): 1.8 min on 4 vCPUs (Intel Xeon).", "r²SCAN+rVV10 single point with independent-particle optics (11 atoms, 48 k-points, 1 k-point for the optics, 22 empty bands): 70 s on 4 vCPUs (Intel Xeon).", "Together these used 25 vCPU-minutes."]}}